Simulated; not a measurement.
{"reaction": "[ZnCl(OH)]2 → 2 ZnCl(OH)", "what": "Splitting the dimer of chloro(hydroxo)zinc, in the gas", "ligands": {"OH": "hydroxo"}, "about": "Each species is calculated as one uncharged molecule in vacuum, in its lowest form found, whatever its form in a real solid, liquid or vapour. Molecules are chosen to fill series, and some have never been made.", "series": ["Splitting the dimer of Zn(OH)Z, in the gas", "Splitting the dimer of ZnClZ, in the gas"], "method": {"program": "The DFT code, in Gaussian basis sets, with all electrons and scalar relativity (X2C).", "structures": "Shapes, conformers and spins were searched with the learned potential OrbMol-v2. The lowest few of each spin were then relaxed in PBE0-D3(BJ), which also gave the harmonic vibrations. That used x2c-TZVPPall on C and H, and the energies' basis on other atoms.", "energies": "Single points on those structures, each with a search for lower electronic states, in x2c-TZVPPall (quadruple zeta from K on) with added diffuse functions, and with no counterpoise correction. Open shells are unrestricted, and so is a singlet where that lowers it. Each species has the spin that is lowest in ωB97M-V, which is the main method. ωB97M(2) is a double hybrid.", "CCSD(T)": "On restricted Hartree–Fock orbitals, in x2c-TZVPPall, plus MP2's change on going to x2c-QZVPPall with added diffuse functions. Hf to Hg instead have cc-pwCVTZ-PP and cc-pwCVQZ-PP, with core potentials. The valence is correlated, with any shells just under it, and the rest is frozen. It isn't extrapolated to a complete basis.", "thermal_terms": "An ideal gas at 1 bar, of rigid rotors with PBE0-D3(BJ)'s unscaled harmonic vibrations. The entropy of modes under about 100 cm⁻¹ is damped by Grimme's formula. Only one conformer counts, so entropies and free energies of floppy molecules are rough. All the methods share these terms, and the spin–orbit shift.", "charges_and_bond_orders": "Intrinsic charges and spin populations come from the DFT code's own form of intrinsic atomic orbitals, and bond orders are Wiberg–Mayer indices in similar orbitals.", "spin_orbit_coupling": "Only degenerate radicals' first-order lowering is counted, from their PBE0 orbitals, or for a free atom from the DFT code's built-in PBE atom."}, "check_against_measurements": "This reaction counts as unchecked, as the check had too few cases like it. On 20 measured enthalpies of splitting dimers (halides of Li, Na, K, Al, Ga, In, Sn and Fe, and Al2Me6), ωB97M-V is off by a mean of 5 kJ/mol (3.1%), and passes the marks that were set beforehand.", "check_of_the_search": "Of 139 random reactions that were searched again, with 2.5 times the effort and other random starts, 0 of 263 species and 2 of 32 saddles came out over 4 kJ/mol lower. The largest fall in a barrier was 41 kJ/mol (13%). The reaction enthalpies moved by a mean of 0.1 kJ/mol (0.04%). That leaves out 1 whose repeat hadn't ended.", "products_less_reactants": {"enthalpy_at_298_K_kJ_per_mol": {"ωB97M-V": 170.9, "PBE0-D3(BJ)": 165.3, "r²SCAN-D4": 168.2, "ωB97M(2)": 171.8, "CCSD(T)": 188.1}, "agreement": "The 5 values agree on its sign. They span 23 kJ/mol, or 13% of ωB97M-V's.", "its_parts_kJ_per_mol": {"ωB97M-V electronic energy": 177.2, "spin–orbit shift": 0.0, "PBE0-D3(BJ) zero-point energy": -6.6, "heating to 298 K": 0.3}, "PBE0-D3(BJ)_entropy_at_298_K_J_per_mol_K": 166, "ωB97M-V_Gibbs_energy_at_1_bar_kJ_per_mol": {"298 K": 121, "500 K": 86, "700 K": 51}, "D3(BJ)_dispersion's_part_of_PBE0's_value_kJ_per_mol": 9.0}, "ceilings_on_the_rate": {"method": "A rough ceiling, as no path was searched: the equilibrium constant, times the rate at which the two products would rejoin if every collision of hard spheres 5 Å across did so, and at most kT/h. A barrier to rejoining, a change of spin or the need to line up makes the real rate lower, perhaps by powers of ten. It's the forward rate alone, in the high-pressure limit, so a small molecule at a reactor's pressure can be far slower, and a surface far faster. The rates aren't checked against measurements, and an error of 10 kJ/mol changes one 8-fold at 300 °C. The methods share their entropies, whose error can be tenfold too, and isn't in the spread.", "200 °C": {"log10_of_the_rate_per_s": {"ωB97M-V": -0.6, "PBE0-D3(BJ)": 0.0, "r²SCAN-D4": -0.3, "ωB97M(2)": -0.7, "CCSD(T)": -2.5}, "spread_across_methods_in_powers_of_ten": 2.5, "in_ωB97M-V": {"set_by": "the products' parting", "ΔH_kJ_per_mol": 168, "log10_of_the_prefactor_of_exp(−ΔH/RT)_per_s": 18.0}}, "300 °C": {"log10_of_the_rate_per_s": {"ωB97M-V": 2.7, "PBE0-D3(BJ)": 3.2, "r²SCAN-D4": 3.0, "ωB97M(2)": 2.6, "CCSD(T)": 1.1}, "spread_across_methods_in_powers_of_ten": 2.1, "in_ωB97M-V": {"set_by": "the products' parting", "ΔH_kJ_per_mol": 167, "log10_of_the_prefactor_of_exp(−ΔH/RT)_per_s": 17.9}}, "400 °C": {"log10_of_the_rate_per_s": {"ωB97M-V": 5.0, "PBE0-D3(BJ)": 5.5, "r²SCAN-D4": 5.2, "ωB97M(2)": 4.9, "CCSD(T)": 3.7}, "spread_across_methods_in_powers_of_ten": 1.8, "in_ωB97M-V": {"set_by": "the products' parting", "ΔH_kJ_per_mol": 165, "log10_of_the_prefactor_of_exp(−ΔH/RT)_per_s": 17.8}}}, "species": [{"species": "[ZnCl(OH)]2", "name": "chloro(hydroxo)zinc dimer", "formula": "H2Cl2O2Zn2", "spin": "singlet", "starts_relaxed": {"by the learned potential": 64, "by DFT, until clearly higher": 3}, "in_PBE0-D3(BJ)": {"bonds_to_the_centre": [{"ligand": "Cl", "count": 2, "distances_Å": {"Zn–Cl": 2.095}, "bond_order": 0.51, "relaxed_force_constant_N_per_m": 244, "ligand's_intrinsic_charge_e": -0.69}, {"ligand": "OH", "count": 2, "binds": "bridging", "distances_Å": {"Zn–O": [1.92, 1.92]}, "sum_of_those_bonds'_orders": 0.48, "ligand's_intrinsic_charge_e": -0.75}], "angles_degrees": {"Cl–Zn–O": [140], "O–Zn–O": [81]}, "distance_between_the_centres_Å": 2.929, "bond_order_between_the_centres": 0.0, "centre's_charge_e": {"intrinsic": 1.44, "Bader": 1.25}, "dipole_moment_D": 0.01, "highest_filled_level_eV": -8.47, "orbital_gap_eV": 6.77, "zero_point_energy_kJ_per_mol": 80.0, "entropy_at_298_K_J_per_mol_K": 410, "strongest_harmonic_infrared_bands_[cm⁻¹,km/mol]": [[158, 100], [293, 118], [522, 208], [838, 202], [3974, 190]], "atoms_Å": "Zn 0.000 0.000 0.000; Cl 1.759 1.101 0.291; O -1.658 0.109 -0.962; H -1.979 0.776 -1.563; Zn -2.455 -1.546 -0.404; Cl -4.212 -2.651 -0.696; O -0.799 -1.653 0.561; H -0.474 -2.325 1.154"}}, {"species": "ZnCl(OH)", "name": "chloro(hydroxo)zinc", "formula": "HClOZn", "spin": "singlet", "starts_relaxed": {"by the learned potential": 24, "by DFT, until clearly higher": 3}, "in_PBE0-D3(BJ)": {"bonds_to_the_centre": [{"ligand": "Cl", "count": 1, "distances_Å": {"Zn–Cl": 2.065}, "bond_order": 0.52, "relaxed_force_constant_N_per_m": 271, "ligand's_intrinsic_charge_e": -0.67}, {"ligand": "OH", "count": 1, "distances_Å": {"Zn–O": 1.756}, "bond_order": 0.5, "relaxed_force_constant_N_per_m": 376, "ligand's_intrinsic_charge_e": -0.71}], "angles_degrees": {"Cl–Zn–O": [176]}, "centre's_charge_e": {"intrinsic": 1.38, "Bader": 1.17}, "dipole_moment_D": 1.59, "highest_filled_level_eV": -8.69, "orbital_gap_eV": 7.23, "zero_point_energy_kJ_per_mol": 36.7, "entropy_at_298_K_J_per_mol_K": 288, "strongest_harmonic_infrared_bands_[cm⁻¹,km/mol]": [[140, 20], [422, 12], [717, 112], [800, 46], [3920, 71]], "atoms_Å": "Zn 0.000 0.000 0.000; Cl -0.790 -0.528 -1.833; O 0.763 0.377 1.536; H 0.289 1.005 2.080"}}], "notes_on_the_results": {"remarks": ["The dimer is bridged by 2 OH."]}, "run_times": ["search over shapes, conformers and spins, with the learned potential OrbMol-v2, 2 runs (4 to 8 atoms): 13 to 79 s each on 4 vCPUs (AMD EPYC).", "PBE0-D3(BJ) relaxations and vibrations, in the DFT code, 2 runs (4 to 8 atoms): 54 to 787 s each on 4 vCPUs (AMD EPYC).", "single points in four functionals, with PBE0's charges and bond orders, in the DFT code, 2 runs (4 to 8 atoms): 31 to 97 s each on 4 vCPUs (AMD EPYC).", "CCSD(T) in a triple-zeta basis, and MP2 in a quadruple-zeta one, in the DFT code (8 atoms): 98 s on 16 vCPUs (AMD EPYC).", "CCSD(T) in a triple-zeta basis, and MP2 in a quadruple-zeta one, in the DFT code (4 atoms): 8 s on 8 vCPUs (AMD EPYC)."]}